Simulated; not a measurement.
{"formula": "Ti4NbTe8", "space_group": "C2/m", "property": "band gap", "method": {"name": "HSE06, without phonons or spin–orbit coupling", "program": "dft", "known_error": "In our tests HSE06 left no gap in two magnets that are measured to have one of about 1 eV or more."}, "notes": ["The calculation keeps the crystal's symmetry, so it could miss a gap that needs orbitals or charges to order, or atoms to pair.", "Spin–orbit coupling, which is left out, can open a gap in a partly filled 4d or 5d shell.", "The remaining notes are on the crystal's structure and ground state.", "r²SCAN+rVV10 can give a metal moments that are too large, or that the real one lacks, and can choose the wrong order."], "caution": "Some of these results are doubtful; see the notes after them.", "values": {"band_gap_eV": 0.0}, "structure": {"cell": {"a": 12.732, "b": 7.895, "c": 9.193, "beta": 132.77}, "sites": [["Ti", "4g", 0, 0.2864, 0], ["Ti", "4i", 0.2532, 0, 0.5184], ["Nb", "2c", 0, 0, 0.5], ["Te", "4i", 0.0334, 0, 0.8379], ["Te", "4i", 0.4495, 0, 0.1775], ["Te", "8j", 0.2081, 0.2564, 0.6731]], "relaxed_in": "r²SCAN+rVV10", "starting_structure": "a calculated one, made by putting other elements into a structure from the Materials Project or the Crystallography Open Database and relaxing it with the learned potential PET-OMat"}, "ground_state": {"method": "r²SCAN+rVV10", "program": "dft", "energy_above_hull_meV_per_atom": 28, "band_gap_eV": 0.0, "band_gap_with_spin_orbit_eV": 0.0, "magnetic_order": "ferromagnetic", "kind_of_order_is_decided_in_this_method": false}, "notes_on_the_results": {"notes": ["Neither spin has a gap at the Fermi level in HSE06.", "HSE06's state is the lower of two that were found with the d or f orbitals filled differently, by 1 meV per atom.", "The remaining notes are on the crystal's structure and ground state.", "The magnetic order is undecided, since the lowest states are too close to rank with confidence."]}, "run_times": {"this_property": ["HSE06 single point with band energies (13 atoms, 45 k-points, bands at 13 k-points, spin-polarised): 95 s on 16 vCPUs (AMD EPYC).", "HSE06 single point with band energies (13 atoms, 45 k-points, bands at 13 k-points, spin-polarised): 67 s on 32 vCPUs (AMD EPYC).", "PBEsol+U single point, 7 runs (13 atoms, 2×2×2 k-mesh, spin-polarised): 9 to 33 s each on 4 vCPUs (AMD EPYC), summing to 1.9 min.", "PBEsol+U search for the lowest filling of the orbitals (13 atoms, 2×2×2 k-mesh, spin-polarised, light settings): 1.8 min on 4 vCPUs (AMD EPYC).", "Together these used 76 vCPU-minutes."]}}